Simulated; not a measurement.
{"formula": "AgAuS4", "space_group": "P2/c", "property": "lattice thermal conductivity", "of": {"temperature_K": 600}, "method": {"name": "the phonons' Boltzmann equation with three-phonon, four-phonon and isotope scattering, and wave-like tunnelling between branches, on forces from r²SCAN", "program": "The DFT code, phono3py 4.13 and FourPhonon 1.3, with our own scripts for the force constants", "known_error": "In our test of r²SCAN near 300 K on 7 crystals with such strongly damped phonons, it was typically a factor of 1.4 from the measured value, and mostly too low."}, "notes": ["Ag and Au are ordered here on sites with like surroundings, over which a real sample may mix them at random. The conductivity is the ordered model's. Scattering by disorder is left out, so the disordered alloy's may be several times lower, above all where it mixes unlike masses.", "The conductivity is a mean over directions, for the perfect lattice as it is at 0 K, whether or not that survives to this temperature.", "The force constants were fitted to the forces in 118 randomly displaced supercells, with Born charges found by perturbation theory with r²SCAN.", "The strongest bonds set the cubic forces' share, which says little of a loosely held atom.", "The carriers' medians are weighted by the heat that each mode carries, and that of the free path needn't be the product of the other two. These medians follow whichever modes still carry the heat, so more scattering can raise them.", "The carriers' speed along a direction is only its part that way, and the figures that name no direction are of the mean.", "Branches are counted from the lowest at each wavevector.", "The phonons' mesh has 735 wavevectors, and a listed mode's share of the heat is that of all its equivalent wavevectors together. The modes nearest Γ also stand for the longer waves that the mesh misses, so their shares, and those of the lowest frequencies, depend on the mesh. The four-phonon rates are sampled at random, so the lifetime and share of a mode that is scattered mostly that way can be far off.", "Tunnelling between branches is in the conductivity, and is left out of the shares of the heat and of the medians.", "An element's sites are numbered in the order in which the structure lists them.", "Wavevectors q are in the reciprocal axes of the conventional cell.", "The values leave out spin–orbit coupling.", "The remaining notes are on the crystal's structure and ground state.", "r²SCAN puts Cu's and Ag's filled d levels too high, so such a compound's gap is typically 0.6 to 1.1 eV too narrow, and can close."], "caution": "Some of these results are doubtful; see the notes after them.", "values": {"conductivity_W_per_m_K": 1.0, "conductivity_by_axis_W_per_m_K": {"a": 1.1, "b": 0.55, "c": 1.5}, "principal_conductivities_W_per_m_K": [0.55, 0.95, 1.5], "isotopically_pure_conductivity_W_per_m_K": 1.0, "conductivity_in_100_nm_grains_W_per_m_K": 0.79, "conductivity_by_axis_within_one_100_nm_grain_W_per_m_K": {"a": 0.86, "b": 0.4, "c": 1.2}, "frequency_below_which_heat_is_carried_in_100_nm_grains_cm-1": {"50%": 31, "90%": 124}, "percent_of_heat_by_the_lowest_three_branches_in_100_nm_grains": 70, "lattice_thermal_diffusivity_mm2_per_s": 0.52, "isochoric_heat_capacity_MJ_per_m3_K": 1.93, "heat_carriers": {"median_free_path_nm": 21, "median_speed_km_per_s": 1.7, "median_lifetime_ps": 12, "percent_of_heat_capacity_that_carries_half_the_heat": 0.5}, "heat_carriers_along_the_best_direction": {"median_speed_km_per_s": 1.5, "median_lifetime_ps": 7.6, "percent_of_heat_capacity_that_carries_half_the_heat": 0.51}, "heat_carriers_along_the_worst_direction": {"median_speed_km_per_s": 1.2, "median_lifetime_ps": 16, "percent_of_heat_capacity_that_carries_half_the_heat": 0.15}, "frequency_below_which_heat_is_carried_cm-1": {"50%": 29, "90%": 92}, "percent_of_heat_by_frequency_cm-1": {"0 to 20": 29, "20 to 40": 43, "40 to 60": 7, "60 to 80": 7, "80 to 100": 5, "100 to 120": 1, "120 to 140": 2, "140 to 160": 1, "160 to 180": 0, "180 to 200": 1, "over 200": 5}, "percent_of_heat_by_branch": {"1": 26, "2": 28, "3": 23, "4": 1, "5": 1, "6": 1, "7 to 36": 21}, "modes_that_carry_the_most_heat": [{"branch": 3, "at": "q = (0, 1/15, 0)", "equivalent_wavevectors": 2, "frequency_cm-1": 14, "speed_km_per_s": 2.6, "lifetime_ps": 59, "percent_of_heat": 3.3}, {"branch": 2, "at": "q = (0, 0, 1/7)", "equivalent_wavevectors": 2, "frequency_cm-1": 14, "speed_km_per_s": 2.2, "lifetime_ps": 61, "percent_of_heat": 3.0}, {"branch": 3, "at": "q = (1/7, 1/15, 0)", "equivalent_wavevectors": 4, "frequency_cm-1": 30, "speed_km_per_s": 3.3, "lifetime_ps": 15, "percent_of_heat": 2.9}, {"branch": 2, "at": "q = (1/7, 0, −1/7)", "equivalent_wavevectors": 2, "frequency_cm-1": 14, "speed_km_per_s": 2.1, "lifetime_ps": 60, "percent_of_heat": 2.6}, {"branch": 2, "at": "q = (1/7, 1/15, −1/7)", "equivalent_wavevectors": 4, "frequency_cm-1": 16, "speed_km_per_s": 1.9, "lifetime_ps": 40, "percent_of_heat": 2.4}, {"branch": 3, "at": "q = (0, 0, 1/7)", "equivalent_wavevectors": 2, "frequency_cm-1": 26, "speed_km_per_s": 3.8, "lifetime_ps": 16, "percent_of_heat": 2.4}, {"branch": 3, "at": "q = (0, 1/15, 1/7)", "equivalent_wavevectors": 4, "frequency_cm-1": 29, "speed_km_per_s": 3.4, "lifetime_ps": 12, "percent_of_heat": 2.4}, {"branch": 3, "at": "q = (1/7, 1/15, −1/7)", "equivalent_wavevectors": 4, "frequency_cm-1": 30, "speed_km_per_s": 3.4, "lifetime_ps": 12, "percent_of_heat": 2.3}], "heat_capacity_weighted_anharmonic_linewidth_percent_of_frequency": 7.0, "cubic_forces_at_classical_thermal_displacements_percent_of_harmonic": 26, "four_phonon_percent_of_heat_carrying_phonons_scattering": 25, "tunnelling_percent_of_conductivity": 16}, "structure": {"cell": {"a": 8.051, "b": 4.242, "c": 8.661, "beta": 121.95}, "sites": [["Ag", "2e", 0, 0.0151, 0.25], ["Au", "2b", 0.5, 0.5, 0], ["S", "4g", 0.2184, 0.4264, 0.2014], ["S", "4g", 0.2973, 0.1612, 0.0512]], "relaxed_in": "r²SCAN", "starting_structure": "a calculated one from the Open Quantum Materials Database"}, "ground_state": {"method": "r²SCAN", "program": "dft", "energy_above_hull_meV_per_atom": 14, "magnetic_order": "none"}, "notes_on_the_results": {"notes": ["The direction of the lowest principal value lies along b.", "The conductivity would be 33% higher without four-phonon scattering, and unchanged in the relaxation-time approximation.", "Our own correction for the longest sound waves, which phono3py's mesh samples poorly, gives 13% of the conductivity.", "The grains' walls are taken to scatter every phonon. The conductivity in grains includes 0.16 W/(m K) of tunnelling, which was calculated again with the walls' scattering added to the modes' widths. The values by axis within one grain include tunnelling.", "Tunnelling isn't calculated again for the mean values without four-phonon scattering and with one isotope of each element, but is held at 0.16 W/(m K).", "By the fitted force constants, the lowest optical mode at Γ is 48 cm⁻¹, moving the atoms mostly along b, with 97% of its kinetic energy on Ag; and the lowest mode of the waves that double the cell, at q = (1/2, 0, 0), is 35 cm⁻¹, with 44% of its kinetic energy on Au, 37% on Ag and 19% on S (12% on S1). Under 40 cm⁻¹ the fit can be off by tens of cm⁻¹, and can hide a weak instability. A mode can be low because its atoms are heavy, so these shares needn't show which atom is held most loosely.", "At 600 K its phonons are strongly damped. Heat then also shifts their frequencies, which is left out, and can change the value by a third or more.", "A separate calculation of its harmonic spectrum, by frozen waves, found no imaginary mode at its own wavevectors."]}, "run_times": {"this_property": ["Drawing of randomly displaced supercells: 2 s on 4 vCPUs (AMD EPYC).", "r²SCAN single point, 94 runs: from 8 s (48 atoms, 2×2×2 k-mesh) to 24 s (60 atoms, 2×2×2 k-mesh) on 16 vCPUs (AMD EPYC), summing to 21 min.", "r²SCAN single point, 28 runs (36 atoms): from 18 s to 23 s (both of those: 2×2×2 k-mesh) on 4 vCPUs (AMD EPYC), summing to 9.8 min.", "r²SCAN DFPT permittivity and Born charges with their ground state (12 atoms, 96 k-points, further k-points of its own for the field's response): 92 s on 16 vCPUs (AMD EPYC).", "phono3py and FourPhonon, phonon Boltzmann transport with three-phonon scattering and randomly sampled four-phonon processes, after a fit of force constants to given forces (12 atoms, 735 three-phonon q-points): 3.7 min on 16 vCPUs (Intel Xeon).", "Together these used 7.5 vCPU-hours."]}}